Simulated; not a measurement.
{"formula": "Li2Ba3Si2", "space_group": "Pbcm", "property": "relaxed structure and formation energy", "method": {"name": "r²SCAN", "program": "dft", "known_error": "On alloys and other crystals with few anions or none in our tests, it missed measured formation enthalpies by 0.05 eV per atom and volumes by 1.5% on average. Its competing phases and elements may have used any of our builds. Put on one zero, their energies agreed within 0.13 meV per atom in nine of ten, but about one magnetic run in fifty ended in another state."}, "notes": ["A learned potential took the relaxation's first steps, and DFT finished it. No distortion of lower symmetry was looked for, except any that an order of spins or orbitals brings, so the crystal may be unstable against one.", "The hull is built from a list of measured and predicted phases of these elements, in the same method. Most of those were relaxed by a learned potential and then loosely by DFT, which in a few left the potential's cell as it was.", "A label such as Ba1 counts that element's sites, in the structure's order.", "The formation energy is relative to bcc Li, bcc Ba and diamond Si.", "Our list of phases has no other structure of this formula, so none was compared."], "caution": "Some of these results are doubtful; see the notes after them.", "structure": {"cell": {"a": 6.278, "b": 8.993, "c": 15.028}, "sites": [["Li", "8e", 0.0984, 0.0293, 0.0834], ["Ba", "4d", 0.1595, 0.737, 0.25], ["Ba", "8e", 0.3951, 0.1285, 0.6055], ["Si", "4c", 0.8626, 0.25, 0], ["Si", "4d", 0.324, 0.0883, 0.25]], "relaxed_in": "r²SCAN", "before_relaxation": {"source": "a calculated one from the Alexandria database", "space_group": "Pbcm", "cell": {"a": 6.343, "b": 8.969, "c": 15.042}, "sites": [["Li", "8e", 0.0992, 0.0303, 0.083], ["Ba", "4d", 0.1546, 0.7383, 0.25], ["Ba", "8e", 0.3956, 0.1255, 0.6058], ["Si", "4c", 0.8608, 0.25, 0], ["Si", "4d", 0.3253, 0.091, 0.25]]}}, "values": {"formation_energy_eV_per_atom": -0.363, "energy_above_hull_meV_per_atom": 24, "cohesive_energy_eV_per_atom": 3.02, "band_gap_eV": 0.36, "gap_is_direct": false, "least_direct_gap_eV": 0.42, "density_g_per_cm3": 3.77, "volume_Å3_per_atom": 30.3, "magnetic_order": "none", "dimensions_of_bonding": 3, "is_polar": false, "nearest_neighbours_Å": {"Li–Si": 2.78, "Ba–Si": 3.32}, "neighbours": {"Li": "3 Si (1 at 2.78, 1 at 2.82 and 1 at 2.93 Å), 1 Li at 2.84 Å and 6 Ba at 3.42 to 3.65 Å", "Ba1": "5 Si (2 at 3.32, 1 at 3.51 and 2 at 3.76 Å), 4 Li (2 at 3.52 and 2 at 3.65 Å) and 6 Ba (2 at 3.74, 2 at 4.21 and 2 at 4.28 Å)", "Ba2": "5 Si at 3.38 to 4.09 Å, 4 Li at 3.42 to 3.61 Å and 6 Ba at 3.74 to 4.34 Å", "Si1": "4 Li (2 at 2.78 and 2 at 2.82 Å) and 8 Ba at 3.51 to 4.09 Å [icosahedron]", "Si2": "2 Li at 2.93 Å (118° apart) and 7 Ba at 3.32 to 3.51 Å"}, "lowest_mixture_of_other_formulas": [{"formula": "Li2BaSi", "space_group": "Pmmn", "share_of_atoms": 0.571, "formation_energy_eV_per_atom": -0.34, "structure_is_from": "the Materials Project"}, {"formula": "Ba2Si", "space_group": "Pnma", "share_of_atoms": 0.429, "formation_energy_eV_per_atom": -0.448, "structure_is_from": "the Materials Project"}], "energy_above_that_mixture_meV_per_atom": 24}, "notes_on_the_results": {"notes": ["With a gap as narrow as this crystal's, r²SCAN can put the wrong valley lowest, as it does in Ge.", "No moments survive from a start with parallel spins.", "The band gap is indirect, from the zone-boundary point k = (0.5, 0, 0) to Γ. The least direct gap lies at the zone-boundary point k = (0.5, 0, 0). Here k is in the reciprocal axes of the conventional cell.", "In r²SCAN, a gap as narrow as this crystal's is often half the real one, or less."]}, "run_times": {"relaxation_and_ground_state": ["The learned potential PET-MAD, first guess at the structure, which DFT may not use (28 atoms): 11 s on 4 vCPUs (Intel Xeon).", "r²SCAN single point, 2 runs (28 atoms): 8 s (18 k-points, light settings) and 20 s (12 k-points, spin-polarised) on 4 vCPUs (AMD EPYC).", "r²SCAN single point, 2 runs (28 atoms): 14 s (18 k-points, spin-polarised, light settings) and 28 s (48 k-points) on 16 vCPUs (Intel Xeon).", "r²SCAN relaxation (28 atoms, 24 k-points, 6 steps): 25 s on 16 vCPUs (Intel Xeon).", "r²SCAN single point with band energies, 2 runs (28 atoms, 30 k-points): 17 s (bands at 18 k-points) and 59 s (bands at 63 k-points) on 16 vCPUs.", "Together these used 41 vCPU-minutes."]}}